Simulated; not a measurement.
{"formula": "SrGaAlS4", "space_group": "P4/nbm", "property": "point defect", "of": {"defect": "Li on Sr's site"}, "method": {"name": "DD-RSH-CAM supercell at one k-point, with the atoms held where r²SCAN left them after a search in PBEsol, and corrected for its size", "program": "VASP 6.6.1, with our DFT code for the band gap and the permittivities, and pydefect 0.10.1 for the correction", "known_error": "Four deep acceptors' levels were 0.4 to 1.2 eV deeper than measured."}, "notes": ["Charges from +3 to −1 were calculated, in a supercell of 56 atoms whose images lie 11.9 Å apart. There, at one mean-value k-point, away from Γ, VASP relaxed 18 defect structures with PBEsol, and then, with r²SCAN, the best at each charge that the defect held. A relaxation stops, often at its first step in the second functional, once it is predicted to gain under 4 meV more in the first or 8 meV in the second, and that gain is counted. One that runs out of steps may have up to 50 meV left. The size correction (after Kumagai and Oba) uses a static permittivity of 7.9 to 9.5 by axis.", "VASP then ran DD-RSH-CAM on four of the defect's structures and on the perfect cell, with the atoms held. Those are the states that were stable in r²SCAN or might become so, and the hybrid hasn't tested any other charge. The valence-band top is the perfect cell's highest level, moved by r²SCAN's step from its k-point to the true top, and the gap of 4.7 eV is DD-RSH-CAM's by our DFT code. DD-RSH-CAM's share of exact exchange falls from 100% at short range to 22% at long range, which is the inverse of the crystal's electronic permittivity, and is half way between at 0.4 Å.", "The remaining notes are on the crystal's structure and ground state.", "The gap in r²SCAN is typically 20 to 30% too narrow, by our tests."], "caution": "Some of these results are doubtful; see the notes after them.", "values": {"stable_charges": null, "transition_levels": null}, "structure": {"origin_choice": 2, "cell": {"a": 7.487, "c": 5.948}, "sites": [["Sr", "2a", 0.25, 0.25, 0], ["Ga", "2d", 0.75, 0.25, 0.5], ["Al", "2c", 0.75, 0.25, 0], ["S", "8m", 0.0873, 0.9127, 0.2445]], "relaxed_in": "r²SCAN", "starting_structure": "a calculated one, made by putting other elements into a structure from the Materials Project or the Crystallography Open Database and relaxing it with the learned potential PET-OMat"}, "ground_state": {"method": "r²SCAN", "program": "our DFT code", "energy_above_hull_meV_per_atom": 21, "magnetic_order": "none"}, "notes_on_the_results": {"notes": ["Its levels in DD-RSH-CAM aren't settled, since not every run finished soundly.", "Counting from the valence-band top, the study from r²SCAN's energies, in HSE06's gap of 3.7 eV, has (+1/0) at 0.56 eV; (0/−1) at 0.76 eV. That puts (+1/0) 3.18 eV and (0/−1) 2.99 eV below HSE06's conduction-band bottom. That study's energy at a charge of 0 isn't plain r²SCAN's, whose self-interaction tends to spread a carrier. The trapped hole's energy is taken from its orbital, as calculated in the same structure without that carrier.", "These further numbers aren't settled. By DD-RSH-CAM's own states, at +1, 0 and −1, the metastable (0/−1) lies 0.80 eV above the valence-band top, and (+1/−1) lies 1.20 eV above the valence-band top."]}, "run_times": {"this_property": ["Our DFT code, r²SCAN DFPT permittivity and Born charges with their ground state (14 atoms, 36 k-points, further k-points of its own for the field's response): 14 s on 16 vCPUs (AMD EPYC).", "Our DFT code, RPA@r²SCAN dielectric matrix at one q-point with its ground state (14 atoms, 2 k-points, 1,391 empty bands, 150 eV screening cutoff): 35 s on 16 vCPUs (AMD EPYC).", "Our DFT code, DD-RSH-CAM single point (14 atoms, 16 k-points): 26 s on 16 vCPUs (AMD EPYC).", "Our DFT code, DD-RSH-CAM's screened stand-in single point with band energies (14 atoms, 16 k-points, bands at 2 k-points): 43 s on 16 vCPUs (AMD EPYC).", "Our DFT code, r²SCAN single point (14 atoms, 36 k-points): 10 s on 4 vCPUs (AMD EPYC).", "Our DFT code, HSE06 single point with band energies (14 atoms, 16 k-points, bands at 2 k-points): 41 s on 16 vCPUs (AMD EPYC).", "Our DFT code, r²SCAN single point with band energies (14 atoms, 54 k-points, bands at 4 k-points): 9 s on 4 vCPUs (AMD EPYC).", "Our DFT code, r²SCAN DFPT Γ-point phonons, permittivity and Born charges with their ground state (14 atoms, 36 k-points, further k-points of its own for the field's response): 23 s on 16 vCPUs (AMD EPYC).", "pydefect, finite-size charge corrections, 30 runs: 2 to 4 s each on 4 vCPUs (Intel Xeon), summing to 62 s.", "Its runs, timed or not, include those on the perfect crystal, and the semilocal search for the defect's structures."]}}